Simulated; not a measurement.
{"material": "amorphous In₂₀As₈Te₇₂", "nominal_atomic_percent": {"As": 8.0, "In": 20.0, "Te": 72.0}, "how_its_cells_were_made": "A learned potential (a NEP) cooled 6 melts of about 100 atoms (starting temperature 1200 K) at 0.7 K/ps, under 0.3 GPa, and another, PET-MAD, annealed them. VASP, in r²SCAN+rVV10 without spin, then relaxed each glass's atoms and volume at 0 K. The melts were cooled under a load, which was chosen to bring six trial glasses near their measured densities. So fast a quench leaves more disorder than a real glass has, and the composition may really crystallise or unmix.", "cell": "Number 1 of 6. One cell's values scatter about the glass's.", "atoms_in_the_cell": {"As": 8, "In": 20, "Te": 72}, "structure": {"method": "A learned potential's quench, last relaxed in r²SCAN+rVV10 by our DFT code.", "cubic_cell_side_angstrom": 15.222, "positions_angstrom": {"As": [[0.84, 5.63, 5.88], [3.91, 7.54, 11.04], [10.36, 13.69, 2.29], [6.86, 14.1, 9.74], [10.09, 3.06, 12.67], [5.35, 5.47, 8.74], [5.46, 8.99, 9.69], [3.85, 1.32, 10.29]], "In": [[7.9, 13.78, 5.5], [14.45, 3.03, 9.5], [4.09, 3.94, 0.68], [9.76, 9.68, 2.7], [6.64, 1.71, 7.44], [3.32, 0.16, 15.15], [11.01, 6.05, 9.32], [12.06, 14.77, 9.83], [13.94, 6.86, 2.27], [15.16, 15.18, 3.96], [2.46, 2.66, 6.83], [10.76, 4.23, 1.32], [1.92, 11.02, 11.53], [0.57, 9.93, 0.51], [7.98, 8.56, 13.29], [12.2, 4.76, 5.62], [6.49, 6.83, 1.96], [12.39, 7.61, 13.22], [4.9, 12.59, 3.4], [14.96, 14.25, 7.72]], "Te": [[3.78, 12.62, 14.97], [4.82, 2.18, 13.78], [14.84, 0.09, 10.34], [6.68, 14.13, 1.82], [14.48, 4.63, 3.95], [11.83, 8.71, 6.01], [4.79, 6.64, 14.96], [14.59, 10.18, 10.59], [11.58, 2.35, 9.7], [7.3, 7.08, 9.6], [12.02, 0.53, 4.05], [1.45, 4.82, 15.1], [2.84, 14.29, 4.67], [1.4, 7.37, 1.51], [2.02, 8.11, 9.08], [0.32, 1.69, 1.84], [7.13, 12.2, 15.07], [10.83, 2.22, 6.03], [4.15, 10.22, 2.01], [8.83, 7.73, 0.71], [13.46, 11.65, 12.67], [4.92, 8.24, 3.8], [1.07, 12.3, 14.0], [4.15, 7.55, 7.43], [14.22, 12.48, 4.19], [1.05, 0.29, 13.49], [1.92, 2.94, 12.94], [10.85, 8.81, 8.65], [12.86, 5.6, 0.02], [3.44, 9.21, 13.02], [8.61, 8.3, 4.97], [6.58, 0.86, 4.54], [6.34, 6.36, 12.61], [6.2, 10.57, 11.95], [5.86, 11.88, 6.08], [8.17, 0.42, 11.46], [13.46, 5.52, 8.04], [4.0, 0.44, 7.79], [12.92, 13.2, 1.75], [3.1, 4.64, 4.91], [10.04, 12.23, 4.45], [8.68, 3.51, 14.88], [6.81, 4.58, 6.69], [12.65, 9.28, 2.82], [0.88, 8.19, 5.09], [6.14, 4.15, 2.74], [8.82, 14.97, 7.87], [15.09, 1.56, 6.36], [14.45, 9.31, 6.96], [3.26, 12.57, 9.67], [6.25, 2.48, 10.27], [9.33, 3.83, 8.39], [12.35, 13.25, 7.55], [10.35, 9.32, 12.08], [10.32, 13.66, 11.89], [4.54, 14.18, 11.52], [12.28, 1.79, 1.54], [13.04, 9.95, 14.98], [1.48, 12.41, 6.39], [9.82, 11.69, 0.52], [14.65, 7.08, 11.59], [1.37, 11.16, 2.93], [1.92, 3.99, 9.2], [11.12, 14.96, 14.26], [8.11, 10.2, 6.86], [8.04, 11.78, 10.05], [14.43, 4.22, 12.13], [10.19, 5.6, 3.72], [10.39, 5.63, 12.08], [3.08, 1.53, 2.38], [12.46, 2.04, 13.45], [8.64, 3.0, 4.15]]}}, "density": {"method": "The volume that VASP's r²SCAN+rVV10 gave after the learned potential's quench.", "known_error": "It was about 4% under the measured density in 32 chalcogenide glasses and films.", "g_per_cm3": 5.69}, "thermal_conductivity": {"method": "Calculated by the harmonic theory of Allen and Feldman, in r²SCAN+rVV10 without spin, by our plane-wave PAW DFT code. That relaxed the cell's atoms again at its volume, to 0.003 eV/Å, and found its force constants by perturbation theory, at 300 eV and Γ. They were interpolated to 4×4×4 wavevectors, with the long-ranged forces of the Born charges. A mode's diffusivity sums its couplings to the others by the heat flux, and we gave that sum's delta function a Gaussian's standard deviation of 0.28 meV, which is four spacings of the lower half of the modes. The modes have Bose–Einstein statistics, and the structure is frozen at every temperature. Anharmonicity, the long free paths of sound waves, any electrons' heat and a film's interfaces are left out.", "known_error": "It usually reads low, and it failed its check on changes. For about 35 chalcogenide glasses and films at room temperature, it gave a median of about 0.75 of the measured value, and 0.6 to 1.15 for eight in ten. Most bulk selenides read about 0.7, as did Ge₂Sb₂Te₅, the best-measured film, while one laboratory's films and two Te-rich glasses mostly read high. It followed the changes among bulk Ge–Ga–Se glasses, but among like tellurides it did worse than assuming none. Other temperatures are unchecked, and many such glasses soften or crystallise below 600 K.", "at_300_k_w_per_m_k": 0.138, "along_x_y_and_z_at_300_k_w_per_m_k": [0.13, 0.14, 0.143], "by_temperature_w_per_m_k": {"100 K": 0.129, "150 K": 0.134, "200 K": 0.136, "250 K": 0.137, "300 K": 0.138, "400 K": 0.138, "500 K": 0.139, "600 K": 0.139}}, "dielectric_response": {"method": "Perturbation theory in r²SCAN+rVV10 by our DFT code, on one shifted k-point, with the ions' part from the harmonic modes at Γ. One soft mode can dominate that part in a cell.", "known_error": "These weren't checked against measurements, and defect levels in a quenched cell's gap can inflate them. In 99 chalcogenide cells the electronic constant was a median 6% above that of a method in VASP, and the static one 9%. In this cell, the program warned that the k-points may be too few for this response.", "electronic_dielectric_constant": 16.0, "static_dielectric_constant": 33.2, "mean_born_charges_e": {"As": 1.58, "In": 3.07, "Te": -1.03}}, "run_times": ["r²SCAN+rVV10 relaxation, perturbation theory with a field and Allen–Feldman sums in our DFT code (100 atoms): 4,311 s on 16 vCPUs (AMD EPYC)."]}